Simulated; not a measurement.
{"formula": "ZrCo5Zn7", "space_group": "Imm2", "property": "magnetic ground state among collinear orders", "method": {"name": "r²SCAN", "program": "dft", "known_error": "On metals of V to Ni other than oxides and halides in our tests, it told rightly whether a magnet has a net moment or is an antiferromagnet in 82 of 96, made strong magnets' net moments 14% too large on average, and gave moments to 13 of 22 that have no magnetic order. Its competing phases and elements may have used any of our builds. Put on one zero, their energies agreed within 0.13 meV per atom in nine of ten, but about one magnetic run in fifty ended in another state."}, "notes": ["The moments are spins alone, and a site's is that within a sphere whose radius is about 0.4 of its atom's shortest bond.", "A label such as Co1 counts that element's sites, in the structure's order.", "Moments that are too large can reverse the polarisation's sign, as they do in iron.", "r²SCAN puts the magnetic metals Cr, Fe and Co too low in energy beside many of their compounds, so one that has been made can seem unstable, most of all where that element is among its competing phases.", "In our tests r²SCAN made most magnetic metals' net moments too large, a few by over half. A weak moment can be several times too large, and even a large one may not be real."], "caution": "Some of these results are doubtful; see the notes after them.", "structure": {"cell": {"a": 4.825, "b": 8.464, "c": 8.497}, "sites": [["Zr", "2a", 0, 0, 0], ["Co", "2b", 0, 0.5, 0.3001], ["Co", "8e", 0.2465, 0.2425, 0.7843], ["Zn", "2a", 0, 0, 0.3485], ["Zn", "2a", 0, 0, 0.6712], ["Zn", "2b", 0, 0.5, 0.7496], ["Zn", "4d", 0, 0.2912, 0.5312], ["Zn", "4d", 0, 0.3433, 0.0338]], "relaxed_in": "r²SCAN", "starting_structure": "a calculated one from the Alexandria database"}, "values": {"magnetic_order": "ferromagnetic", "kind_of_order_is_decided_in_this_method": true, "net_moment_μB_per_formula_unit": 7.91, "magnetisation_T": 0.53, "site_moments_μB": {"Co1": 1.86, "Co2": 1.64}, "spin_polarisation_at_fermi_level_percent": -20, "list_of_orders": [{"order": "parallel spins", "energy_meV_per_magnetic_atom": 0}, {"order": "spins opposed in none of the Co2–Co2 pairs at 2.38 Å, none of the Co1–Co2 pairs at 2.39 Å, half of the Co2–Co2 pairs at 4.25 Å and none at 4.36 Å", "energy_meV_per_magnetic_atom": 12.4}, {"order": "spins opposed in none of the Co2–Co2 pairs at 2.38 Å, none of the Co1–Co2 pairs at 2.39 Å, half of the Co2–Co2 pairs at 4.25 Å and all at 4.36 Å", "energy_meV_per_magnetic_atom": 19.2}, {"order": "spins opposed in all of the Co2–Co2 pairs at 2.38 Å, none of the Co1–Co2 pairs at 2.39 Å, half of the Co2–Co2 pairs at 4.25 Å and all at 4.36 Å", "energy_meV_per_magnetic_atom": 108}]}, "ground_state": {"method": "r²SCAN", "program": "dft", "energy_above_hull_meV_per_atom": 21}, "notes_on_the_results": {"notes": ["By their coarse meshes of k-points, the list's energies can be several meV off.", "The polarisation is averaged over about 0.1 eV, and is negative since it favours the minority spin.", "This is the lowest state found from 13 collinear starts. The list's distances and energies, per Co, are from rougher runs with fewer k-points, on the structure relaxed from parallel spins. With the two compared states relaxed and with the full k-points, the best other state of short period (spins opposed in none of the Co2–Co2 pairs at 2.38 Å, none of Co1–Co2 at 2.39 Å, half of Co2–Co2 at 4.25 Å and all at 4.36 Å) lies 15.2 meV per Co higher. An order that turns over less often, as with two layers up and two down, or unevenly, as with one spin in four, lies closer to parallel spins, at +11.6 meV per Co with the full k-points, but isn't counted as the best other state. The list leaves out further states, from +20 up."]}}